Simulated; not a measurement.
{"formula": "ZrS2", "space_group": "P-3m1", "property": "Seebeck coefficient against doping and temperature", "of": {"carriers": "electrons"}, "method": {"name": "Boltzmann equation at a constant relaxation time, on r²SCAN's bands with spin–orbit coupling and without rVV10", "program": "The DFT code and BoltzTraP2 26.3.1", "known_error": "In our only tests with gaps over 1 eV in r²SCAN, on three oxides and TiCoSb, whose gaps reach 2.2 eV, it fell short of all 14 measured coefficients, typically by a third."}, "notes": ["BoltzTraP2 interpolated the bands from 320 k-points that symmetry leaves distinct, and misses further points near the edges by about 2 meV.", "Each mass is that of one parabolic band with as many electrons and the same conductivity or Seebeck coefficient. Those are of the electrons alone, and count the undoped crystal's own among them.", "The values without an axis are for grains of all orientations side by side.", "While one sign of carrier conducts, the coefficient depends on how the relaxation time changes with energy, and not on its length. The second set of values has scattering in proportion to the density of states, which in doped crystals missed measurements by more, nearly always falling short, and sometimes had the wrong sign.", "Doping only moves the Fermi level in the static crystal's bands, which is crude at 10²¹ per cm³. Phonon drag and polarons are left out, and whether the crystal can be so doped or so heated isn't calculated.", "The remaining notes are on the crystal's structure and ground state.", "The gap in r²SCAN+rVV10 is typically 20 to 30% too narrow, by our tests."], "caution": "Some of these results are doubtful; see the notes after them.", "structure": {"cell": {"a": 3.674, "c": 5.86}, "sites": [["Zr", "1a", 0, 0, 0], ["S", "2d", "1/3", "2/3", 0.2462]], "relaxed_in": "r²SCAN+rVV10", "starting_structure": "a calculated one from the Materials Project"}, "values": {"net_doping_per_cm3": [1e+18, 1e+19, 1e+20, 1e+21], "seebeck_coefficient_microvolt_per_K": {"300 K": [-596, -398, -211, -82], "600 K": [-703, -505, -311, -141], "900 K": [-680, -563, -367, -183]}, "seebeck_coefficient_with_scattering_by_density_of_states_microvolt_per_K": {"300 K": [-532, -336, -153, -37], "600 K": [-632, -434, -242, -91], "900 K": [-559, -496, -303, -134]}, "seebeck_coefficient_by_axis_microvolt_per_K": {"a": {"300 K": [-599, -402, -214, -85], "600 K": [-708, -510, -316, -145], "900 K": [-732, -568, -371, -186]}, "c": {"300 K": [-573, -375, -185, -38], "600 K": [-652, -454, -258, -81], "900 K": [-178, -491, -302, -116]}}, "conductivity_over_relaxation_time_1e18_per_ohm_m_s": {"300 K": [0.038, 0.38, 3.8, 34], "600 K": [0.036, 0.36, 3.5, 33], "900 K": [0.037, 0.33, 3.3, 32]}, "conductivity_over_relaxation_time_by_axis_1e18_per_ohm_m_s": {"a": {"300 K": [0.051, 0.51, 5.0, 48], "600 K": [0.049, 0.49, 4.8, 47], "900 K": [0.05, 0.47, 4.7, 45]}, "c": {"300 K": [0.013, 0.13, 1.3, 7.1], "600 K": [0.0093, 0.093, 0.88, 5.8], "900 K": [0.01, 0.067, 0.64, 4.7]}}, "undoped_seebeck_coefficient_microvolt_per_K": {"600 K": -66, "900 K": -55}, "undoped_seebeck_coefficient_with_scattering_by_density_of_states_microvolt_per_K": {"600 K": 215, "900 K": 210}, "undoped_seebeck_coefficient_by_axis_microvolt_per_K": {"a": {"600 K": -697, "900 K": -432}, "c": {"600 K": 870, "900 K": 636}}, "undoped_conductivity_over_relaxation_time_1e18_per_ohm_m_s": {"600 K": 0.0002, "900 K": 0.015}, "undoped_conductivity_over_relaxation_time_by_axis_1e18_per_ohm_m_s": {"a": {"600 K": 0.00018, "900 K": 0.015}, "c": {"600 K": 0.00024, "900 K": 0.016}}, "undoped_carriers_of_each_sign_per_cm3": {"600 K": 2900000000000000.0, "900 K": 2.3e+17}, "fermi_level_above_the_conduction_band_bottom_eV": {"300 K": [-0.11, -0.05, 0.02, 0.14], "600 K": [-0.29, -0.17, -0.04, 0.12], "900 K": [-0.48, -0.31, -0.12, 0.09]}, "conductivity_mass_in_electron_masses": {"300 K": [0.73, 0.74, 0.75, 0.82], "600 K": [0.79, 0.79, 0.8, 0.85], "900 K": [0.84, 0.84, 0.85, 0.89]}, "seebeck_mass_in_electron_masses": {"300 K": [2.2, 2.2, 2.3, 2.8], "600 K": [2.5, 2.5, 2.6, 2.8], "900 K": [2.7, 2.7, 2.7, 2.7]}, "highest_power_factor_over_relaxation_time_1e10_W_per_m_K2_s": {"300 K": 23, "600 K": 66, "900 K": 110}, "doping_at_that_power_factor_per_cm3": {"300 K": 1e+21, "600 K": 1e+21, "900 K": 1e+21}, "seebeck_coefficient_at_that_power_factor_microvolt_per_K": {"300 K": -82, "600 K": -141, "900 K": -183}, "with_a_coefficient_of_at_least_100_microvolt_per_K": {"highest_power_factor_over_relaxation_time_1e10_W_per_m_K2_s": {"300 K": 22}, "doping_at_that_power_factor_per_cm3": {"300 K": 6e+20}, "seebeck_coefficient_at_that_power_factor_microvolt_per_K": {"300 K": -101}}, "gap_of_these_bands_eV": 1.17}, "ground_state": {"method": "r²SCAN+rVV10", "program": "dft", "energy_above_hull_meV_per_atom": 0, "magnetic_order": "none"}, "notes_on_the_results": {"notes": ["The undoped crystal's own electrons and holes change the coefficient by 10 μV/K or more up to 10¹⁸ per cm³ at 900 K, and the second set's often at heavier doping and lower temperature too. Those values hang on the gap, and on giving electrons and holes the same relaxation time. r²SCAN usually makes a gap too narrow. HSE06 gives these bands a gap of 1.66 eV.", "The bands have a gap of 1.17 eV, against a gap of 1.18 eV without spin–orbit coupling.", "Within 0.3 eV of their bottom, the conduction bands have minima at L (3 valleys). Valleys with a barrier of under 15 meV between them count as one.", "The undoped values hang on the gap, and the coefficient above all on the assumption that electrons and holes have the same relaxation time. At 600 and 900 K the two sets disagree even in its sign, so the bands alone don't settle it. At 600 K they hold only for a perfect crystal, since a real one's defects can outnumber so few carriers. At 600 K the coefficient can be tens of μV/K off, since the sums count no state over 18 kT from the Fermi level. At 300 K the gap is too wide for the sums to give them.", "The highest power factor is sought among the dopings of 10¹⁷ to 10²¹ per cm³ that give the coefficient the carriers' own sign, and leave the Fermi level within 0.5 eV of the gap. At 300, 600 and 900 K it is still rising at one of those limits. At 300 K its coefficient is under 100 μV/K in size, so the carriers' own conduction of heat would leave a poor thermoelectric."]}, "run_times": {"this_property": ["r²SCAN single point, 2 runs (3 atoms): 1 s (144 k-points) and 2 s (700 k-points) on 4 vCPUs (AMD EPYC).", "r²SCAN single point with band energies, 2 runs (3 atoms, 144 k-points): 2 s (bands at 127 k-points) and 2 s (bands at 41 k-points) on 4 vCPUs (AMD EPYC).", "r²SCAN+SOC single point with band energies, 2 runs (3 atoms, 144 k-points): 12 s (bands at 76 k-points) and 14 s (bands at 80 k-points) on 4 vCPUs (AMD EPYC).", "r²SCAN+SOC single point with band energies (3 atoms, 144 k-points, bands at 204 k-points): 5 s on 16 vCPUs (AMD EPYC).", "BoltzTraP2, band interpolation and Boltzmann transport (3 atoms, 5 bands, 320 irreducible k-points): 10 s on 4 vCPUs (AMD EPYC).", "BoltzTraP2, band interpolation and search for valleys (3 atoms, 5 bands, 320 irreducible k-points): 7 s on 4 vCPUs (AMD EPYC).", "Together these used 4.7 vCPU-minutes."]}}